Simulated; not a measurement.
{"formula": "K2TbYTe4", "space_group": "P2/m", "property": "relaxed structure and formation energy", "method": {"name": "r²SCAN+rVV10", "program": "our DFT code"}, "notes": ["A learned potential took the relaxation's first steps, and DFT finished it. No distortion of lower symmetry was looked for, except any that an order of spins or orbitals brings, so the crystal may be unstable against one.", "The values with spin–orbit coupling rest on a further run, with no atom moved. All the others leave it out. In our tests on six compounds, our DFT code and VASP differed by 0.01 eV per atom on average in the coupling's effect on the formation energy.", "The hull is built from a list of measured and predicted phases of these elements, in the same method. Most of those were relaxed by a learned potential and then loosely by DFT, which in a few left the potential's cell as it was.", "A label such as K1 counts that element's sites, in the structure's order.", "The formation energy is relative to bcc K, hcp Tb (taken without spin, though weak 5d moments would lower that metal by about 20 meV per atom in r²SCAN with 4f frozen), hcp Y (ferromagnetic in r²SCAN+rVV10, unlike the real metal; the moments lower that metal by about 40 meV per Y atom) and trigonal Te.", "Our list of phases has no other structure of this formula, so none was compared.", "Tb is calculated as trivalent, with its 4f electrons held in the core, so their moment and levels are left out. Its PAW file is pslibrary's, regenerated with an added f projector that was set by agreement with VASP.", "Holding 4f in the core leaves false steps in formation energy from one lanthanide to the next. The energy above the hull mostly cancels these steps. A frozen 4f shell overstates the lanthanides' contraction. In our r²SCAN tests against measured cells, insulators' volumes were typically 2% too large with Pr or Nd and 1 to 2% too small with Dy to Tm, against 0.5% too large with Y, La or Lu.", "The gap in r²SCAN+rVV10 is typically 20 to 30% too narrow, by our tests.", "With spin–orbit coupling a gap in r²SCAN+rVV10 is usually too narrow, so it needn't be nearer the real one than the gap without.", "Its values with spin–orbit coupling are our DFT code's without it, plus the changes that VASP finds in r²SCAN, since our DFT code can't add it with our PAW files that hold 4f electrons in the core."], "structure": {"cell": {"a": 7.736, "b": 4.467, "c": 8.502, "beta": 107.66}, "sites": [["K", "1a", 0, 0, 0], ["K", "1e", 0.5, 0.5, 0], ["Tb", "1f", 0, 0.5, 0.5], ["Y", "1g", 0.5, 0, 0.5], ["Te", "2m", 0.2378, 0, 0.7123], ["Te", "2n", 0.263, 0.5, 0.288]], "relaxed_in": "r²SCAN+rVV10", "before_relaxation": {"source": "a calculated one from the Alexandria database", "space_group": "P2/m", "cell": {"a": 7.801, "b": 4.506, "c": 8.643, "beta": 107.5}, "sites": [["K", "1a", 0, 0, 0], ["K", "1e", 0.5, 0.5, 0], ["Tb", "1f", 0, 0.5, 0.5], ["Y", "1g", 0.5, 0, 0.5], ["Te", "2m", 0.2369, 0, 0.7092], ["Te", "2n", 0.2644, 0.5, 0.2911]]}}, "values": {"formation_energy_eV_per_atom": -1.665, "energy_above_hull_meV_per_atom": 0, "band_gap_eV": 1.56, "gap_is_direct": true, "least_direct_gap_eV": 1.56, "density_g_per_cm3": 4.96, "volume_Å3_per_atom": 34.99, "magnetic_order_without_4f_moments": "none", "formation_energy_with_spin_orbit_eV_per_atom": -1.651, "band_gap_with_spin_orbit_eV": 1.26, "least_direct_gap_with_spin_orbit_eV": 1.26, "dimensions_of_bonding": 3, "is_polar": false, "nearest_neighbours_Å": {"Tb–Te": 3.1, "Y–Te": 3.1, "K–Te": 3.48}, "neighbours": {"K1": "6 Te at 3.48 Å [KTe₆ octahedron, angles 80 to 100°]", "K2": "6 Te at 3.48 Å [KTe₆ octahedron, angles 80 to 100°]", "Tb": "6 Te at 3.10 Å [TbTe₆ octahedron]", "Y": "6 Te at 3.10 Å [YTe₆ octahedron]", "Te1": "1 Y at 3.10 Å, 2 Tb at 3.10 Å and 3 K at 3.48 Å", "Te2": "2 Y at 3.10 Å, 1 Tb at 3.10 Å and 3 K at 3.48 Å"}, "lowest_mixture_of_other_formulas": [{"formula": "KTbTe2", "space_group": "R-3m", "share_of_atoms": 0.5, "formation_energy_eV_per_atom": -1.663, "structure_is_by_analogy": true}, {"formula": "KYTe2", "space_group": "R-3m", "share_of_atoms": 0.5, "formation_energy_eV_per_atom": -1.666, "structure_is_from": "the Materials Project"}], "energy_above_that_mixture_meV_per_atom": 0}, "notes_on_the_results": {"notes": ["Through its 6 Te, Tb shares edges with 2 Tb and 4 Y. Through its 6 Te, Y shares edges with 4 Tb and 2 Y. That count leaves out K.", "No moments survive from a start with parallel spins.", "The band gap is direct, at Γ. The conduction bands are as low at the zone-boundary point k = (0.5, 0.5, −0.5), to within 0.01 eV. Here k is in the reciprocal axes of the conventional cell.", "In VASP's r²SCAN, the gap with spin–orbit coupling is 1.30 eV, against 1.60 eV without it. Its band edges weren't searched for again with spin–orbit coupling, so its gap with that may be too wide."], "on_the_method": {"known_error": "On compounds with a large volume per atom in our tests, it missed measured formation enthalpies by 0.06 eV per atom and volumes by 1.7% on average. Its competing phases and elements may have used any of our builds. Put on one zero, their energies agreed within 0.13 meV per atom in nine of ten, but about one magnetic run in fifty ended in another state."}}, "run_times": {"relaxation_and_ground_state": ["The learned potential PET-OMat, first guess at the structure, which DFT may not use (8 atoms): 7 s on 4 vCPUs (AMD EPYC).", "Our DFT code, r²SCAN+rVV10 single point, 2 runs (8 atoms): 35 s (32 k-points, spin-polarised) and 38 s (140 k-points) on 4 vCPUs (Intel Xeon).", "Our DFT code, r²SCAN+rVV10 relaxation (8 atoms, 32 k-points, 6 steps): 32 s on 4 vCPUs (Intel Xeon).", "Our DFT code, r²SCAN+rVV10 single point with band energies (8 atoms, 32 k-points, bands at 96 k-points): 11 s on 16 vCPUs (Intel Xeon).", "Our DFT code, r²SCAN+rVV10 single point with band energies (8 atoms, 32 k-points, bands at 21 k-points): 8 s on 4 vCPUs (Intel Xeon)."]}}